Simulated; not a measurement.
{"formula": "Mn2VGa", "space_group": "Fm-3m", "property": "shifts of the vibrations at Γ with pressure", "method": {"name": "harmonic modes at Γ, from force constants by displacements in r²SCAN, in cells with 2% less and more volume, with the shape and atoms relaxed, in the same magnetic order", "program": "The DFT code, with our own scripts for the modes and their slopes", "known_error": "In our only test on a metal, Sb, the slope was nearly twice the measured one, while in 14 insulators without moments, half of 62 measured slopes, all under 10 cm⁻¹ per GPa, were met within 0.4."}, "notes": ["A Grüneisen parameter is −d ln ν/d ln V, and a slope is that times the frequency over the bulk modulus, both at zero pressure and 0 K.", "In our tests on 20 non-magnetic metals in r²SCAN, 1.5 times the k-points along each axis changed the highest line's Grüneisen parameter by 3% or less in 18, and by 10 and 14% in the other two.", "In our tests, two codes' Grüneisen parameters differed by up to 0.15 for lines above 170 cm⁻¹, and mostly by up to 0.4 for those from 90 to 150, and none under 90 was compared.", "The k-points can move a metal's low modes far: in our tests a denser mesh raised one by half in one metal, and made a large imaginary one real in another.", "The remaining notes are on the crystal's structure and ground state.", "r²SCAN can give a metal moments that are too large, or that the real one lacks, and can choose the wrong order.", "r²SCAN's large moments on Mn made several metals' volumes over 5% too large in our tests."], "caution": "Some of these results are doubtful; see the notes after them.", "values": {"highest_mode_slope_cm-1_per_GPa": 3.3, "highest_mode_gruneisen_parameter": 1.37, "least_gruneisen_parameter_of_modes_from_50_cm-1": 1.37, "modes": [{"frequency_cm-1": 191, "symmetry": "T2g", "allowed_in": "Raman", "gruneisen_parameter": 1.51, "slope_cm-1_per_GPa": 2.8, "kinetic_energy_and_motion": "Mn 100%"}, {"frequency_cm-1": 200, "symmetry": "T1u", "allowed_in": "infrared", "gruneisen_parameter": 1.67, "slope_cm-1_per_GPa": 3.2, "kinetic_energy_and_motion": "Ga 52%, V 47%"}, {"frequency_cm-1": 246, "symmetry": "T1u", "allowed_in": "infrared", "gruneisen_parameter": 1.37, "slope_cm-1_per_GPa": 3.3, "kinetic_energy_and_motion": "Mn 51%, V 30%, Ga 18%"}], "bulk_modulus_GPa": 103}, "structure": {"cell": {"a": 6.052}, "sites": [["Mn", "8c", 0.25, 0.25, 0.25], ["V", "4a", 0, 0, 0], ["Ga", "4b", 0.5, 0.5, 0.5]], "relaxed_in": "r²SCAN", "starting_structure": "a calculated one from the Materials Project"}, "ground_state": {"method": "r²SCAN", "program": "dft", "energy_above_hull_meV_per_atom": 0, "magnetic_order": "ferrimagnetic"}, "notes_on_the_results": {"notes": ["If it's really a metal, free electrons largely hide the infrared lines.", "A separate calculation of its harmonic spectrum, by frozen waves, found no imaginary mode at its own wavevectors."]}, "run_times": {"this_property": ["r²SCAN relaxation in a fixed cell, 3 runs (4 atoms, 16×16×16 k-mesh, spin-polarised, 1 step): 7 to 10 s each on 16 vCPUs (AMD EPYC), summing to 24 s.", "r²SCAN finite-difference Γ-point phonons with their ground state, 3 runs (4 atoms, 15×15×15 k-mesh, spin-polarised): 73 to 89 s each on 16 vCPUs (AMD EPYC), summing to 4.0 min.", "Together these used 71 vCPU-minutes."]}}